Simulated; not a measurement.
{"property": "core-level binding energies and their shifts (XPS)", "surface": "amorphous InGaZnO₄ with 6.9 OH per nm²", "species": "Hf(NEtMe)4 (tetrakis(ethylmethylamido)hafnium), after a reaction on the surface. It has become C12H33HfN4 (with H from the slab, bonded to the surface's Ga and O). Within the slab 1 Ga–O and 1 O–H bonds opened.", "structure_from": "r²SCAN+rVV10 in our DFT code relaxed it, after a search with a learned potential. That search was for the whole adsorbate and met this product on the way, so other products may lie lower, and the barrier to it wasn't calculated. In that functional it lies at -3.67 eV from the clean slab and the free adsorbate.", "series": ["Core levels of the products of the adsorption of compounds of Hf on amorphous InGaZnO₄ with 6.9 OH per nm², changing the ligands", "Core levels of the products of the adsorption of Hf(NEtMe)4 on hydroxylated amorphous oxides, changing the oxide"], "slab": "The slab was cut from a glass that the learned potential PET-MAD-S 1.6 quenched from the melt, and that r²SCAN+rVV10 relaxed to zero stress. Its lower part is held, and carries three split water molecules. That potential placed the water, and annealed the slab, and r²SCAN+rVV10 then chose among several forms. The cell holds 2 copies of that patch, and the counts and areas in its description are for one. Here its cell has 110 O, 24 Zn, 24 In, 24 Ga, 60 H, Hf, 12 C and 4 N in all, on 2.33 nm², which makes 0.43 of the added species per nm². This is one patch of 1.2 nm² of one glass, whose sites differ from each other and from other patches'. The clean face is metastable, as a rearranged form of a slab of 105 atoms lies about 0.4 eV lower in r²SCAN+rVV10.", "definition": "A binding energy is the energy that takes one electron out of that atom's core shell, with the other electrons relaxed and the nuclei held, as in the main line of an X-ray photoelectron spectrum (XPS). It counts from the clean face's vacuum level, with the substrate's own lines held where they are on the clean face, as spectra are aligned in practice. A measured spectrum counts from the sample's Fermi level, and so lies several eV lower, so it's the distances between the lines here, the substrate's included, that compare with one. A shift is this line less the other, so that a positive one is a higher binding energy. Its initial-state part is the change in the depth of the shell's Kohn–Sham level without a hole, and its final-state part is the rest, which is negative where the hole is better screened. Satellites, multiplets and vibrations are left out.", "method": "Plane-wave PAW DFT in VASP 6.6.1, in r²SCAN, HSE06 and PBEsol, all on that one structure, with a cutoff of 450 eV, real-space projectors, Gaussian smearing of 0.05 eV, the Γ point, and the Coulomb kernel cut off across the vacuum. The PAW files are O, Zn, In_d, Ga_d, H, Hf_sv_GW, C and N_GW. Each energy is the difference of two self-consistent total energies, with and without the hole (ΔSCF). The hole is spherical and has no spin, and the rest of the core is frozen. The runs have no spin. The electron leaves the slab. Our own classical correction turns the thin slab, with a hole in every cell, into a thick solid with one hole. It treats the hole as a charge in a layered dielectric (after Komsa and Pasquarello, Phys. Rev. Lett. 110, 095505, 2013), whose permittivity is the slab's own answer to a field in r²SCAN. With a hole the bands' fillings are held, with few or no empty bands, so VASP's warnings of too few bands and of their order are expected. The energy is minimised until a step gains under 3 meV, or for at most 16 steps (twice, if those still gain over 30), in PBEsol from the ground state's orbitals, and then in each other functional from the last one's. That aims at the state which grows out of the ground state, though where the hole pulls an empty level down, electrons can drift into it. Charges are Bader's, from critic2, and count the hole's own. They're only a rough guide to a shift, since a hole makes its atom's basin swell, and the border between two atoms of one element moves easily. So a species' gain of Bader electrons overstates what the hole draws from the slab, most of all where its atom is bonded to the surface. A bond here is a distance within about 0.4 Å of the sum of two covalent radii.", "scale": "The calculation gives only differences, so each functional is made to match one measured line of each element, which no shift depends on: Hf 4f7/2 at 14.2 eV from the Fermi level in hafnium (as given by the X-Ray Data Booklet), with HSE06 made to match r²SCAN on HfCl4 gas instead; N 1s at 405.52 eV in NH3 gas (as given by Jana and Herbert, 2023); C 1s at 290.84 eV in CH4 gas (as given by Wang and Chong, 2025); O 1s at 539.9 eV in H2O gas (as given by Ozaki et al., 2016); Ga 2p3/2 at 1116.4 eV from the Fermi level in gallium (as given by the X-Ray Data Booklet), with HSE06 made to match r²SCAN on GaMe3 gas instead; In 3d5/2 at 443.9 eV from the Fermi level in indium (as given by the X-Ray Data Booklet), with HSE06 made to match r²SCAN on InMe3 gas instead; Zn 2p3/2 at 1021.8 eV from the Fermi level in zinc (as given by the X-Ray Data Booklet), with HSE06 made to match r²SCAN on ZnMe2 gas instead. ", "known_errors": "Our lab check was on OH, water and small molecules on oxides, half of them on TiO₂. r²SCAN missed 14 measured shifts between two lines of one element in one sample by 0.30 eV on average, or 11% of their mean size (HSE06 by 0.31 eV and PBEsol by 0.29 eV), and by 1.1 at most, and had the right sign in 14 of the 14 of 0.2 eV or more. It missed 4 distances between lines of unlike elements by 0.34 eV on average, or 0.16% (HSE06 by 0.26 eV and PBEsol by 0.53 eV), and by 0.5 at most. That met our own marks. It had no case like this one, with such a species on this sort of substrate, so these values' errors may be larger. A transition metal's own line in a compound is less sure: r²SCAN missed 6 measured shifts of Ti, Cr, Fe and Co between gases by 0.45 eV on average, or 18% (HSE06 by 0.30 eV). The scale of Hf, Ga, In and Zn is set in a metallic crystal, and carries over to other materials less well. On such scales r²SCAN's binding energies of gases were off from measurements by -0.1 to +0.1 eV for Sn, -1.2 to -0.3 eV for Ti, -1.1 to -0.3 eV for Cr, +0.3 to +0.4 eV for Fe and +0.2 to +0.9 eV for Co (at most 0.3%), and no other element was tested. A distance between such a line and another element's has that error too, and shifts between like compounds should be surer. On the molecules by which we chose the PAW files, r²SCAN's shifts differed on average from those of all-electron PySCF, whose whole core relaxes, by 0.04 eV for Hf (2%; 3 molecules; 0.25 eV in the final-state part alone), 0.04 eV for N (1%; 8 molecules; 0.02 eV in the final-state part alone), 0.05 eV for C (1%; 10 molecules; 0.03 eV in the final-state part alone), 0.03 eV for O (2%; 8 molecules; 0.05 eV in the final-state part alone), 0.04 eV for Ga (2%; 4 molecules; 0.29 eV in the final-state part alone), 0.04 eV for In (2%; 3 molecules; 0.08 eV in the final-state part alone) and 0.14 eV for Zn (6%; 3 molecules; 0.29 eV in the final-state part alone). In tests on a few insulators and semiconductors, a line moved by 0.03 eV on average and 0.16 at most with the holes twice as far apart, at the same coverage (21 holes, in PBEsol); by 0.03 eV on average and 0.10 at most with a thicker slab (9 holes, in PBEsol); by 0.01 eV on average and 0.08 at most with a finer k-mesh (15 holes, in PBEsol); by 0.03 eV on average and 0.13 at most with a cutoff of 600 eV and exact projectors (9 holes, in r²SCAN). Between our thin slabs of one compound, the distance of the substrate's own lines from each other varies by up to about 0.4 eV (0.7 in SrTiO₃). No shift of a surface species from a free molecule was checked against measurements, and such a one also has the error of the face's vacuum level. The lines are for this coverage, and include the field of the species in the other cells. In three PBEsol tests outside metals, a quarter of the coverage moved a line by 0.14 to 0.37 eV, or 14 to 27% of the species' change to the vacuum level. A line also depends on its structure: bonds 0.02 Å shorter moved one molecule's Hf 4f by 0.22 eV.", "substrate": {"about": "Its own lines are of a hole on one atom near the clean slab's middle, which is only 5 Å under its outermost atoms, moved by their initial-state shifts to the mean of that element's atoms there.", "binding_energy_eV": {"In 3d5/2": {"r²SCAN": 448.97, "HSE06": 449.05, "PBEsol": 448.82}, "Ga 2p3/2": {"r²SCAN": 1121.72, "HSE06": 1121.84, "PBEsol": 1121.49}, "Zn 2p3/2": {"r²SCAN": 1025.85, "HSE06": 1025.97, "PBEsol": 1025.75}, "O 1s": {"r²SCAN": 534.55, "HSE06": 534.54, "PBEsol": 534.64}}, "standard_deviation_of_those_atoms'_levels_in_r²SCAN_eV": {"In": 0.35, "Ga": 0.36, "Zn": 0.21, "O": 0.43}, "electronic_permittivity_in_the_slab's_middle_in_r²SCAN": 4.0, "change_of_the_vacuum_level_from_the_clean_face's_in_r²SCAN_eV": -0.25}, "lines": [{"line": "Hf 4f7/2", "atom": "Hf1", "which_is": "Hf in C12H33HfN4, bonded to 4 N, and to 2 O of the surface", "atoms_like_it_with_itself": 1, "bond_lengths_ang": {"N": [2.07, 2.11, 2.41, 2.42], "surface O": [2.09, 2.11]}, "height_over_the_clean_face's_outermost_heavy_atom_ang": 1.2, "binding_energy_eV": {"r²SCAN": 20.3, "HSE06": 20.33, "PBEsol": 19.95}, "shifts": [{"from": "free Hf(NEtMe)4's Hf bonded to 4 N", "eV": {"r²SCAN": 0.17, "HSE06": 0.2, "PBEsol": 0.09}, "initial-state_part_in_r²SCAN_eV": 0.94, "final-state_part_in_r²SCAN_eV": -0.77}], "in_r²SCAN": {"bader_charge_without_and_with_the_hole_e": [2.51, 2.54], "species'_gain_of_bader_electrons_with_the_hole": 0.32, "correction_for_the_hole's_images_already_included_eV": 1.85}}, {"line": "N 1s", "atom": "N2", "which_is": "N in C12H33HfN4, bonded to 2 C and Hf, and to Ga of the surface", "atoms_like_it_with_itself": 1, "bond_lengths_ang": {"C": [1.49, 1.49], "Hf": [2.42], "surface Ga": [1.97]}, "height_over_the_clean_face's_outermost_heavy_atom_ang": 0.9, "binding_energy_eV": {"r²SCAN": 403.17, "HSE06": 403.27, "PBEsol": 403.29}, "shifts": [{"from": "free Hf(NEtMe)4's N bonded to 2 C and Hf", "eV": {"r²SCAN": 0.42, "HSE06": 0.46, "PBEsol": 0.35}, "initial-state_part_in_r²SCAN_eV": 1.3, "final-state_part_in_r²SCAN_eV": -0.88}], "in_r²SCAN": {"bader_charge_without_and_with_the_hole_e": [-1.25, -1.19], "species'_gain_of_bader_electrons_with_the_hole": 0.25, "correction_for_the_hole's_images_already_included_eV": 1.8}}, {"line": "C 1s", "atom": "C3", "which_is": "C in C12H33HfN4, bonded to 3 H and N", "atoms_like_it_with_itself": 4, "bond_lengths_ang": {"H": [1.09, 1.1, 1.1], "N": [1.45]}, "height_over_the_clean_face's_outermost_heavy_atom_ang": 2.3, "binding_energy_eV": {"r²SCAN": 290.07, "HSE06": 290.11, "PBEsol": 290.02}, "shifts": [{"from": "free Hf(NEtMe)4's C bonded to 3 H and N (the mean of 4 such atoms, at 290.79 eV in r²SCAN, which lie from 290.73 to 290.92)", "eV": {"r²SCAN": -0.72, "HSE06": -0.71, "PBEsol": -0.75}, "initial-state_part_in_r²SCAN_eV": 0.12, "final-state_part_in_r²SCAN_eV": -0.84}], "in_r²SCAN": {"bader_charge_without_and_with_the_hole_e": [0.42, -0.74], "species'_gain_of_bader_electrons_with_the_hole": 0.13, "range_of_the_like_atoms'_initial-state_shifts_from_this_one_eV": [-0.02, 0.21], "correction_for_the_hole's_images_already_included_eV": 1.9}}, {"line": "N 1s", "atom": "N4", "which_is": "N in C12H33HfN4, bonded to H, 2 C and Hf", "atoms_like_it_with_itself": 1, "bond_lengths_ang": {"H": [1.02], "C": [1.48, 1.48], "Hf": [2.41]}, "height_over_the_clean_face's_outermost_heavy_atom_ang": 1.2, "binding_energy_eV": {"r²SCAN": 404.42, "HSE06": 404.51, "PBEsol": 404.44}, "shifts": [{"from": "free Hf(NEtMe)4's N bonded to 2 C and Hf", "eV": {"r²SCAN": 1.67, "HSE06": 1.7, "PBEsol": 1.51}, "initial-state_part_in_r²SCAN_eV": 1.91, "final-state_part_in_r²SCAN_eV": -0.24}], "in_r²SCAN": {"bader_charge_without_and_with_the_hole_e": [-1.17, -1.2], "species'_gain_of_bader_electrons_with_the_hole": 0.12, "correction_for_the_hole's_images_already_included_eV": 1.83}}, {"line": "N 1s", "atom": "N5", "which_is": "N in C12H33HfN4, bonded to 2 C and Hf", "atoms_like_it_with_itself": 2, "bond_lengths_ang": {"C": [1.45, 1.45], "Hf": [2.11]}, "height_over_the_clean_face's_outermost_heavy_atom_ang": 2.6, "binding_energy_eV": {"r²SCAN": 402.05, "HSE06": 402.08, "PBEsol": 402.21}, "shifts": [{"from": "free Hf(NEtMe)4's N bonded to 2 C and Hf", "eV": {"r²SCAN": -0.7, "HSE06": -0.73, "PBEsol": -0.72}, "initial-state_part_in_r²SCAN_eV": 0.02, "final-state_part_in_r²SCAN_eV": -0.72}], "in_r²SCAN": {"bader_charge_without_and_with_the_hole_e": [-1.29, -1.2], "species'_gain_of_bader_electrons_with_the_hole": 0.17, "range_of_the_like_atoms'_initial-state_shifts_from_this_one_eV": [0.0, 0.07], "correction_for_the_hole's_images_already_included_eV": 1.92}}, {"line": "C 1s", "atom": "C6", "which_is": "C in C12H33HfN4, bonded to 2 H, N and C", "atoms_like_it_with_itself": 4, "bond_lengths_ang": {"H": [1.09, 1.1], "N": [1.45], "C": [1.53]}, "height_over_the_clean_face's_outermost_heavy_atom_ang": 3.8, "binding_energy_eV": {"r²SCAN": 290.3, "HSE06": 290.36, "PBEsol": 290.31}, "shifts": [{"from": "free Hf(NEtMe)4's C bonded to 2 H, N and C", "eV": {"r²SCAN": -0.52, "HSE06": -0.5, "PBEsol": -0.53}, "initial-state_part_in_r²SCAN_eV": 0.27, "final-state_part_in_r²SCAN_eV": -0.79}], "in_r²SCAN": {"bader_charge_without_and_with_the_hole_e": [0.4, -0.76], "species'_gain_of_bader_electrons_with_the_hole": 0.14, "range_of_the_like_atoms'_initial-state_shifts_from_this_one_eV": [-0.21, 0.24], "correction_for_the_hole's_images_already_included_eV": 2.01}}, {"line": "C 1s", "atom": "C7", "which_is": "C in C12H33HfN4, bonded to 3 H and C", "atoms_like_it_with_itself": 4, "bond_lengths_ang": {"H": [1.09, 1.09, 1.09], "C": [1.53]}, "height_over_the_clean_face's_outermost_heavy_atom_ang": 5.1, "binding_energy_eV": {"r²SCAN": 289.68, "HSE06": 289.71, "PBEsol": 289.68}, "shifts": [{"from": "free Hf(NEtMe)4's C bonded to 3 H and C", "eV": {"r²SCAN": -0.43, "HSE06": -0.4, "PBEsol": -0.42}, "initial-state_part_in_r²SCAN_eV": 0.25, "final-state_part_in_r²SCAN_eV": -0.68}], "in_r²SCAN": {"bader_charge_without_and_with_the_hole_e": [-0.05, -1.1], "species'_gain_of_bader_electrons_with_the_hole": 0.13, "range_of_the_like_atoms'_initial-state_shifts_from_this_one_eV": [-0.09, 0.18], "correction_for_the_hole's_images_already_included_eV": 2.11}}, {"line": "O 1s", "atom": "O8", "which_is": "surface O bonded to Zn and Ga, and to Hf of the species", "atoms_like_it_with_itself": 1, "bond_lengths_ang": {"Zn": [1.87], "Ga": [1.94], "species Hf": [2.09]}, "height_over_the_clean_face's_outermost_heavy_atom_ang": -0.5, "binding_energy_eV": {"r²SCAN": 534.4, "HSE06": 534.37, "PBEsol": 534.56}, "shifts": [{"from": "the substrate's own line", "eV": {"r²SCAN": -0.15, "HSE06": -0.16, "PBEsol": -0.08}, "initial-state_part_in_r²SCAN_eV": -0.44, "final-state_part_in_r²SCAN_eV": 0.29}], "in_r²SCAN": {"bader_charge_without_and_with_the_hole_e": [-1.3, -0.8], "correction_for_the_hole's_images_already_included_eV": 1.72}}, {"line": "Ga 2p3/2", "atom": "Ga9", "which_is": "surface Ga bonded to 3 O, and to N of the species", "atoms_like_it_with_itself": 1, "bond_lengths_ang": {"O": [1.84, 1.85, 1.89], "species N": [1.97]}, "height_over_the_clean_face's_outermost_heavy_atom_ang": -0.9, "binding_energy_eV": {"r²SCAN": 1121.92, "HSE06": 1122.05, "PBEsol": 1121.69}, "shifts": [{"from": "the substrate's own line", "eV": {"r²SCAN": 0.2, "HSE06": 0.2, "PBEsol": 0.2}, "initial-state_part_in_r²SCAN_eV": 0.02, "final-state_part_in_r²SCAN_eV": 0.18}], "in_r²SCAN": {"bader_charge_without_and_with_the_hole_e": [1.83, 2.19], "correction_for_the_hole's_images_already_included_eV": 1.69}}, {"line": "O 1s", "atom": "O10", "which_is": "surface O bonded to Ga and In, and to Hf of the species", "atoms_like_it_with_itself": 1, "bond_lengths_ang": {"Ga": [1.93], "In": [2.06], "species Hf": [2.11]}, "height_over_the_clean_face's_outermost_heavy_atom_ang": -0.4, "binding_energy_eV": {"r²SCAN": 534.54, "HSE06": 534.54, "PBEsol": 534.67}, "shifts": [{"from": "the substrate's own line", "eV": {"r²SCAN": 0.0, "HSE06": 0.0, "PBEsol": 0.03}, "initial-state_part_in_r²SCAN_eV": -0.25, "final-state_part_in_r²SCAN_eV": 0.25}], "in_r²SCAN": {"bader_charge_without_and_with_the_hole_e": [-1.29, -0.79], "correction_for_the_hole's_images_already_included_eV": 1.71}}], "agreement_of_the_functionals": {"shifts_whose_sign_they_agree_on": 7, "shifts_whose_sign_they_disagree_on": 0, "other_shifts_within_0.1_eV_of_zero_in_one_or_more": 3, "their_mean_span": "0.07 eV, or 13% of the shifts' mean size"}, "clean_face's_top_atoms'_binding_energies_in_r²SCAN_eV": ["O bonded to H, Ga and In, 2.7 Å deep: 535.99", "O bonded to H, Ga and In, 0.3 Å deep: 537.20", "Ga bonded to 4 O, 2.0 Å deep: 1121.90", "Ga bonded to 4 O, 2.5 Å deep: 1122.23", "O bonded to H and Ga, 0.0 Å deep: 536.09", "O bonded to H and Ga, 0.4 Å deep: 536.46", "O bonded to H and 2 Zn, 1.8 Å deep: 536.45", "O bonded to H, In and Zn, 0.5 Å deep: 535.83", "Ga bonded to 5 O, 1.8 Å deep: 1122.26"], "structure": {"about": "In Å, with z along the outward normal. The atoms with lines are numbered, and the rest of the species and the slab's nearest atoms follow.", "cell_ang": [[15.487, 0.0, 0.0], [-0.102, 15.035, 0.0], [0.0, 0.0, 28.0]], "atoms": ["Hf1 0.00 0.00 0.00", "N2 -1.77 1.62 -0.30", "C3 -1.63 -2.39 1.09", "N4 1.54 -1.85 0.02", "N5 -1.18 -1.05 1.40", "C6 -1.83 -0.59 2.62", "C7 -1.25 -1.20 3.90", "O8 0.68 0.99 -1.72", "Ga9 -1.70 2.46 -2.08", "O10 -0.58 -1.25 -1.60", "H 0.95 -2.56 -0.42", "C 2.46 -3.81 1.31", "C 1.93 -2.38 1.35", "C 2.69 -1.69 -0.88", "H 1.70 -4.48 0.91", "H 3.36 -3.91 0.71", "H 2.69 -4.14 2.32", "H 2.68 -1.69 1.76", "H 1.05 -2.31 1.99", "H 2.35 -1.31 -1.84", "H 3.37 -0.95 -0.45", "H 3.24 -2.62 -1.04", "H -0.19 -0.95 3.99", "H -1.34 -2.28 3.91", "H -1.77 -0.81 4.78", "H -2.91 -0.82 2.58", "H -1.76 0.49 2.69", "H -1.46 -3.09 1.92", "H -1.10 -2.81 0.23", "H -2.71 -2.42 0.85", "C 3.91 1.08 1.45", "C 2.67 1.57 0.71", "N 1.39 1.03 1.15", "C 1.16 1.32 2.55", "H 4.00 0.00 1.43", "H 3.90 1.39 2.50", "H 4.80 1.51 0.99", "H 2.64 2.67 0.79", "H 2.79 1.35 -0.36", "H 0.13 1.09 2.83", "H 1.32 2.39 2.76", "H 1.81 0.75 3.23", "C -0.75 3.69 0.69", "C -1.89 2.69 0.73", "C -3.05 0.86 -0.31", "H -0.80 4.34 1.57", "H -0.82 4.34 -0.18", "H 0.21 3.18 0.69", "H -2.84 3.21 0.59", "H -1.94 2.21 1.72", "H -3.88 1.47 -0.67", "H -3.28 0.51 0.70", "H -2.95 -0.03 -0.94", "O -3.32 3.31 -2.30", "O -0.34 3.58 -2.65", "Zn 1.39 2.63 -2.28", "O -1.69 0.98 -3.25", "Ga -0.11 -0.13 -3.10", "In -1.19 -2.92 -2.63", "H 4.52 0.12 -2.14", "H -3.28 3.84 -3.11", "H 2.31 0.24 -3.61", "H 1.88 4.50 -0.64", "O 0.78 -4.11 -2.39", "O 2.39 4.05 -1.31", "H 5.68 -3.42 -1.02", "H -3.10 -4.10 -1.09", "O -1.16 6.48 -1.77", "O 1.49 0.10 -4.11", "H 0.56 -4.85 -1.81", "O -0.44 -1.62 -4.29", "O 4.15 0.38 -2.99", "O 5.40 -4.35 -1.10", "Ga -3.32 0.25 -3.71", "O -3.25 -1.59 -3.26", "O -2.41 -4.39 -1.70", "H 4.49 3.58 -1.17"]}, "run_times": ["the ground state of a slab in VASP, in PBEsol and then r²SCAN and then HSE06, with its answer to a field (259 atoms): 18,399 s on 16 vCPUs (AMD EPYC).", "a core hole of a slab in VASP, in PBEsol and then r²SCAN and then HSE06, 10 runs (259 atoms): 8,390 to 15,889 s each on 16 vCPUs (AMD EPYC, Intel Xeon)."]}